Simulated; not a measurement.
{"formula": "NbCoSi", "space_group": "Pnma", "property": "Seebeck coefficient against doping and temperature", "of": {"carriers": "electrons"}, "method": {"name": "Boltzmann equation at a constant relaxation time, on HSE06's bands with spin–orbit coupling, as our own script fitted them to its levels and r²SCAN's", "program": "The DFT code and BoltzTraP2 26.3.1", "known_error": "In our tests on five undoped semimetals at 300 K, it had the wrong sign in two, and missed the measured coefficients by 8 to 79 μV/K, while it gave another, Fe₂VAl, a false gap of about 1 eV. In later tests with the DFT code on ScAs and WSi₂, whose bands overlap by over 1 eV, it had the right signs, and missed their small coefficients by up to 7 μV/K. Our only test on a doped crystal whose bands overlap by over 0.1 eV in r²SCAN was Cu₃SbSe₄, which is really a semiconductor, and there it missed measured coefficients by up to 370 μV/K."}, "notes": ["BoltzTraP2 interpolated the bands from 764 k-points that symmetry leaves distinct, and misses further points near the edges by about 6 meV.", "Each mass is that of one parabolic band with as many electrons and the same conductivity or Seebeck coefficient. Those are of the electrons alone, and count the undoped crystal's own among them.", "The values without an axis are for grains of all orientations side by side.", "While one sign of carrier conducts, the coefficient depends on how the relaxation time changes with energy, and not on its length. The second set of values has scattering in proportion to the density of states, which in doped crystals missed measurements by more, nearly always falling short, and sometimes had the wrong sign. Among undoped semimetals it had the measured sign in CoSi, NbP, NbAs, TaAs and ScAs, but on r²SCAN's bands not in Fe₂VAl.", "Doping only moves the Fermi level in the static crystal's bands, which is crude at 10²¹ per cm³. Phonon drag and polarons are left out, and whether the crystal can be so doped or so heated isn't calculated."], "caution": "Some of these results are doubtful; see the notes after them.", "structure": {"cell": {"a": 6.214, "b": 3.638, "c": 6.998}, "sites": [["Nb", "4c", 0.0192, 0.25, 0.1805], ["Co", "4c", 0.14, 0.25, 0.5634], ["Si", "4c", 0.276, 0.25, 0.8835]], "relaxed_in": "r²SCAN", "starting_structure": "a calculated one from the Materials Project"}, "values": {"seebeck_coefficient_microvolt_per_K": null}, "ground_state": {"method": "r²SCAN", "program": "dft", "energy_above_hull_meV_per_atom": 0, "magnetic_order": "none"}, "notes_on_the_results": {"notes": ["The fit to HSE06's levels misses by more than our check allows. So the figures are only a guide, and aren't counted as this crystal's values.", "The bands are r²SCAN's, corrected by a fit to HSE06's own levels at 66 k-points. Near the edges the fit misses a point that is left out of it by about 35 meV, on average.", "The bands have an overlap of 0.59 eV, against an overlap of 0.33 eV in r²SCAN with spin–orbit coupling. A narrow gap or an overlap can change much with the method, and these results with it.", "Within 0.3 eV of their bottom, the conduction bands have minima at a point near k = (0.28, 0, 0.4) (4 valleys). Here k is in the reciprocal axes of the conventional cell. Valleys with a barrier of under 15 meV between them count as one.", "If the real crystal has a gap, even HSE06 may leave it too narrow or closed, since the structure was relaxed without one, which can move the bonds that set it.", "The undoped crystal's own electrons and holes change the coefficient by 10 μV/K or more up to 10²¹ per cm³ at 300 K, up to 10²¹ at 600 K and up to 10²¹ at 900 K, and the second set's often at heavier doping and lower temperature too. Those values hang on the overlap, and on giving electrons and holes the same relaxation time.", "The undoped values hang on the overlap, and the coefficient above all on the assumption that electrons and holes have the same relaxation time.", "The highest power factor is sought among the dopings of 10¹⁷ to 10²¹ per cm³ that give the coefficient the carriers' own sign, and leave the Fermi level within 0.5 eV of the overlap. At 300, 600 and 900 K it is still rising at one of those limits. At 300, 600 and 900 K its coefficient is under 100 μV/K in size, so the carriers' own conduction of heat would leave a poor thermoelectric."]}, "run_times": {"this_property": ["r²SCAN+SOC single point with band energies, 13 runs (12 atoms, 320 k-points): from 26 s (bands at 12 k-points) to 45 s (bands at 86 k-points) on 16 vCPUs (AMD EPYC), summing to 8.1 min.", "Gaussian-process model of a hybrid's correction to the bands, 5 runs: 2 to 4 s each on 4 vCPUs (Intel Xeon), summing to 15 s.", "HSE06+SOC single point with band energies, 5 runs (12 atoms, 45 k-points, light settings): from 7.3 min (bands at 9 k-points) to 11 min (bands at 12 k-points) on 16 vCPUs (AMD EPYC), summing to 47 min.", "BoltzTraP2, band interpolation and Boltzmann transport (12 atoms, 14 bands, 764 irreducible k-points): 39 s on 4 vCPUs (Intel Xeon).", "BoltzTraP2, band interpolation and search for valleys (12 atoms, 14 bands, 764 irreducible k-points): 28 s on 4 vCPUs (Intel Xeon).", "Together these used 15 vCPU-hours."]}}